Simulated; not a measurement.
{"formula": "FeSnF6·6H2O", "space_group": "R-3", "property": "magnetic ground state among collinear orders", "method": {"name": "r²SCAN+U+rVV10 (U = 2.5 eV on Fe)", "program": "dft", "known_error": "On oxides and halides with a U in our tests, it told rightly whether a magnet has a net moment or is an antiferromagnet in 158 of 184, missed measured ordered moments by 0.3 μB on average, and gave an order to 10 of 11 that really have none. Its competing phases and elements may have used any of our builds. Put on one zero, their energies agreed within 0.13 meV per atom in nine of ten, but about one magnetic run in fifty ended in another state."}, "notes": ["The moments are spins alone, and a site's is that within a sphere whose radius is about 0.4 of its atom's shortest bond.", "The values with spin–orbit coupling rest on a further run, with no atom moved and the spins started along c. All the others leave it out.", "In our tests on oxides, the gap in r²SCAN with a U missed measured ones by 0.5 eV on average, and was about as often too wide as too narrow."], "caution": "Some of these results are doubtful; see the notes after them.", "structure": {"cell": {"a": 9.559, "c": 10.088}, "sites": [["Fe", "3a", 0, 0, 0], ["Sn", "3b", 0, 0, 0.5], ["O", "18f", -0.0015, 0.1832, 0.1161], ["H", "18f", -0.004, 0.1792, 0.2124], ["H", "18f", 0.0368, 0.4306, 0.758], ["F", "18f", -0.0046, 0.8297, 0.6136]], "relaxed_in": "r²SCAN+U+rVV10 (U = 2.5 eV on Fe)", "starting_structure": "a measured one from the Crystallography Open Database"}, "values": {"magnetic_order": "ferromagnetic", "kind_of_order_is_decided_in_this_method": false, "net_moment_μB_per_formula_unit": 4.0, "magnetisation_T": 0.18, "site_moments_μB": {"Fe": 3.52}, "with_spin_orbit": {"sizes_of_spin_moments_μB": {"Fe": 3.52}, "net_spin_moment_μB_per_formula_unit": 4.0}, "without_it_on_the_same_k_points": {"sizes_of_spin_moments_μB": {"Fe": 3.52}, "net_spin_moment_μB_per_formula_unit": 4.0}}, "ground_state": {"method": "r²SCAN+U+rVV10", "program": "dft", "energy_above_hull_meV_per_atom": 1}, "notes_on_the_results": {"notes": ["The lowest orders that were compared lie within 1 meV per magnetic atom of each other, so in this method the crystal would order only below about 10 K, if at all, unless other pairs of spins couple more strongly.", "Its volume ends 6% smaller than in the measured structure from which it began. The calculation leaves out thermal and zero-point expansion.", "The magnetic order is undecided, since the lowest states are too close to rank with confidence. One of them has opposed spins and no net moment, and the values are for another.", "This is the lowest state found from five collinear starts. With the full k-points, and relaxed only where that promised a gain, the best other state, in which the share of Fe–Fe pairs that are opposed is 1/3 at 6.46 Å, lies within 0.1 meV per Fe of it.", "The electrons with a U may settle in several states, and this is the lowest that a search found in this cell."]}}